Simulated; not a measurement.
{"formula": "La8Pd5Pt", "space_group": "I-4", "property": "orbital make-up of the electronic states", "method": {"name": "r²SCAN, with Löwdin's projections of the states", "program": "our DFT code", "known_error": "In our tests on 61 crystals, our DFT code and VASP agreed within 0.05 eV on a centre and 1 point on a share nine times in ten, but another choice of orbitals often changes a share by 10 to 60% of itself, and typically moves a centre by 0.1 eV, or by 0.3 for an early metal's d and 0.7 for a metal's p."}, "notes": ["Our DFT code projects the states on free atoms' orbitals, made orthogonal by Löwdin's method, and our own script averages over energy, so counts and shares are approximate.", "A shell's centre is the mean energy of the middle 80% of its filled states, over all its element's atoms, and its marks are the means around their 10% and 90% points. Its count includes its share of the bonds, so a formally empty shell has one too.", "Energies are from the Fermi level, and states are counted down to −12 eV, or −17 for La 5d. A shell may have gaps between its marks, so its centre is a mean and needn't be a level. Weight in a distant band can pull a mark far out, and the centre too.", "Densities of states are of both spins, and are converged to about 5%, except beside narrow peaks and in dips. Those at the Fermi level are averaged over about 0.1 eV, so beside a steep edge they take in its tail.", "The rest of the states lies in shells that aren't named, such as most elements' outer s, or in no orbital, as between the atoms. Most metals' empty p shells aren't projected on, so their neighbours' counts and shares take in part of that weight.", "The d shell of La is wide enough to take in part of the neighbours' states, so its weight in the filled states and at the Fermi level can be too high.", "The f shell of La is empty in the free atom, so its count is mixed in from other states, and its weight in the filled states and at the Fermi level depends much on the projection.", "These states are calculated without spin–orbit coupling, which would split Pt 5d."], "structure": {"cell": {"a": 9.18, "c": 9.202}, "sites": [["La", "8g", 0.0535, 0.3085, 0.9339], ["La", "8g", 0.0581, 0.1969, 0.3194], ["Pd", "2a", 0, 0, 0], ["Pd", "8g", 0.1221, 0.2491, 0.6279], ["Pt", "2c", 0, 0.5, 0.25]], "relaxed_in": "r²SCAN", "starting_structure": "a calculated one from the Alexandria database"}, "values": {"filled_shells": {"La 5d": {"electrons_per_atom": 2.1, "centre_eV": -2.08, "lower_mark_eV": -4.1, "upper_mark_eV": -0.2}, "La 4f": {"electrons_per_atom": 0.2, "centre_eV": -2.18, "lower_mark_eV": -3.9, "upper_mark_eV": -0.1}, "Pd 4d": {"electrons_per_atom": 9.2, "centre_eV": -3.59, "lower_mark_eV": -4.1, "upper_mark_eV": -3.2}, "Pt 5d": {"electrons_per_atom": 8.9, "centre_eV": -3.78, "lower_mark_eV": -4.2, "upper_mark_eV": -3.2}}, "states_at_the_fermi_level_per_eV_per_atom": 1.04, "mean_states_per_eV_per_atom_in_ranges_from_the_fermi_level": {"−1.5 to 0 eV": 0.57, "−0.3 to 0 eV": 0.89, "0 to 0.3 eV": 1.12, "0 to 1.5 eV": 1.32}, "shares_at_the_fermi_level_percent": {"La 5d": 69, "La 4f": 9, "Pd 4d": 5, "Pt 5d": 1, "the rest": 16}, "states_at_the_fermi_level_per_eV_per_atom_of_its_element": {"La 5d": 1.26, "La 4f": 0.16, "Pd 4d": 0.15, "Pt 5d": 0.14}}, "ground_state": {"method": "r²SCAN", "program": "our DFT code", "energy_above_hull_meV_per_atom": 28, "magnetic_order": "none"}, "notes_on_the_results": {"notes": ["Within 1.5 eV of the Fermi level the density of states, per eV and atom and averaged over about 0.1 eV, is highest (2.07) at the upper end of that range. Within 1.5 eV of the Fermi level it is lowest (0.096) at the lower end of that range."]}, "run_times": {"this_property": ["Our DFT code, r²SCAN single point with density of states (14 atoms, 6×6×6 k-mesh, 10×10×10 k-mesh for the density of states): 1.9 min on 16 vCPUs (AMD EPYC)."]}}